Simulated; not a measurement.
{"formula": "LaVO4", "space_group": "P2_1/c", "property": "point defect", "of": {"defect": "interstitial V"}, "method": {"name": "DD-RSH-CAM supercell at one k-point, with the atoms held where r²SCAN left them after a search in PBEsol, and corrected for its size", "program": "VASP 6.6.1, with our DFT code for the band gap and the permittivities, and pydefect 0.10.1 for the correction", "known_error": "This sort of defect wasn't checked systematically, but donors' levels deeper than 0.1 eV were 0.4 eV from measured ones on average, and anion vacancies' 0.2 eV."}, "notes": ["Charges from +5 to −1 were calculated, in a supercell of 72 atoms whose images lie 9.9 Å apart. There, at one mean-value k-point, away from Γ, VASP relaxed 37 defect structures with PBEsol, and then, with r²SCAN, the best at each charge that the defect held. A relaxation stops, often at its first step in the second functional, once it is predicted to gain under 4 meV more in the first or 8 meV in the second, and that gain is counted. One that runs out of steps may have up to 50 meV left. The size correction (after Kumagai and Oba) uses a static permittivity of 13.4 to 18.7 by axis.", "Only its likeliest places were calculated, so a lower one may have been missed. Only the nearest neighbours are listed, so longer bonds may be left out.", "The remaining notes are on the crystal's structure and ground state.", "A real form can lie above another if it is made at high pressure or temperature. DFT can also misrank two forms, as r²SCAN puts rutile above anatase, and hcp Co above bcc.", "In our tests on thirteen oxides of pentavalent V, the gap in r²SCAN was from 13% narrower than the measured one to 30% wider, and more often wider."], "caution": "Some of these results are doubtful; see the notes after them.", "structure": {"cell": {"a": 6.724, "b": 7.29, "c": 8.4, "beta": 125.73}, "sites": [["La", "4e", 0.1756, 0.1564, 0.2781], ["V", "4e", 0.3138, 0.6649, 0.1988], ["O", "4e", 0.1116, 0.6562, 0.6141], ["O", "4e", 0.1814, 0.0016, 0.7541], ["O", "4e", 0.3424, 0.6054, 0.0181], ["O", "4e", 0.391, 0.2202, 0.1183]], "relaxed_in": "r²SCAN", "starting_structure": "a measured one from the Crystallography Open Database"}, "values": {"host_band_gap_eV": 6.69, "stable_charges": null, "transition_levels": [{"charges": "+5/+4", "above_valence_band_eV": null, "below_conduction_band_eV": null}, {"charges": "+4/+3", "above_valence_band_eV": null, "below_conduction_band_eV": null}, {"charges": "+3/+1", "above_valence_band_eV": null, "below_conduction_band_eV": null}, {"charges": "+1/0", "above_valence_band_eV": null, "below_conduction_band_eV": null}, {"charges": "0/-1", "above_valence_band_eV": null, "below_conduction_band_eV": null}]}, "ground_state": {"method": "r²SCAN", "program": "our DFT code", "energy_above_hull_meV_per_atom": 10, "magnetic_order": "none"}, "notes_on_the_results": {"notes": ["VASP then ran DD-RSH-CAM on seven of the defect's structures and on the perfect cell, with the atoms held. Those are the states that were stable in r²SCAN or might become so, with any other spin that lay lowest in PBEsol but that neither of the two could hold, and the hybrid hasn't tested any other charge. The valence-band top is the perfect cell's highest level, moved by r²SCAN's step from its k-point to the true top, and the gap of 6.7 eV is DD-RSH-CAM's by our DFT code. DD-RSH-CAM's share of exact exchange falls from 100% at short range to 24% at long range, which is the inverse of the crystal's electronic permittivity, and is half way between at 0.3 Å. Where a band edge is made of d levels whose shell isn't full, DD-RSH-CAM's gap can be far too wide: by 1 to 3 eV in the monoxides from MnO to NiO (Liu et al., 2020, J. Phys.: Condens. Matter 32, 015502). In our tests it is 0.7 eV too wide in TiO₂, whose shell is empty, and in LiCoO₂, whose cobalt has no moment, it is 6.5 eV where HSE06 gives 4.2.", "As the Fermi level rises through the gap, the defect's charge seems to go from +5 to +4, then +3, then +1, then 0, then −1. (+5/+4) isn't settled, and came out 1.31 eV above the valence-band top and 5.38 eV below the conduction-band bottom. (+4/+3) isn't settled, and came out 2.07 eV above the valence-band top and 4.62 eV below the conduction-band bottom. (+3/+1) isn't settled, and came out 3.17 eV above the valence-band top and 3.52 eV below the conduction-band bottom. It takes more than one electron at once (negative U), and there the charge +2 lies 0.22 eV higher. (+1/0) isn't settled, and came out 3.31 eV above the valence-band top and 3.38 eV below the conduction-band bottom. (0/−1) isn't settled, and came out 4.71 eV above the valence-band top and 1.98 eV below the conduction-band bottom.", "Counting from the valence-band top, the study from r²SCAN's energies, in HSE06's gap of 5.2 eV, has (+5/+4) at 1.50 eV; (+4/+3) at 2.18 eV; (+3/+2) at 2.58 eV; (+2/+1) at 3.51 eV; (+1/0) at 3.97 eV; (0/−1) at 4.33 eV. That puts (+5/+4) 3.65 eV, (+4/+3) 2.97 eV, (+3/+2) 2.57 eV, (+2/+1) 1.64 eV, (+1/0) 1.18 eV and (0/−1) 0.82 eV below HSE06's conduction-band bottom.", "At a charge of +3, with two unpaired electrons and 91% of the atoms' spin on one V, it has 5 O at 1.89 to 2.04 Å, and one O atom has moved 0.9 Å towards it. At a charge of +4, with one unpaired electron and 86% of the atoms' spin on one V, it has 4 O at 1.67 to 2.01 Å, and 3 O atoms have moved 0.7 to 0.9 Å off their sites. At a charge of +1, with two unpaired electrons and 97% of the atoms' spin on three V, it has 6 O at 2.02 to 2.15 Å. At a charge of +5, it has 4 O at 1.65 to 1.92 Å, and 3 O atoms have moved 0.8 to 0.9 Å off their sites. At a charge of 0, with one unpaired electron and 96% of the atoms' spin on four V, it has 5 O at 1.88 to 2.14 Å.", "At a charge of +1, DD-RSH-CAM leaves a force of 2.3 eV/Å, net of any in the perfect cell, on an atom, so that state might gain up to some tenths of an eV by relaxing.", "Where V has a partly filled d or f shell, its levels are less sure, since its structures and spins come from semilocal functionals, and a hybrid too can misplace such a shell. At a charge of 0 the host's own atoms have taken moments in the hybrid, which the runs without spin lack. That can make it far too stable, so these levels and energies can't be trusted. At a charge of +5 the correction for the cell's size is 3.2 eV. It takes the charge as a point, and hasn't been tested here at so high a charge, so what rests on that state is less sure than usual.", "In r²SCAN another spin lay about as low at a charge of +1, 0 and −1. The hybrid may not have been run with that spin, so such a charge may be more stable than it seems here.", "The remaining notes are on the crystal's structure and ground state.", "The crystal lies 10 meV per atom above another structure of this formula, one from the Materials Project in space group I4_1/amd."]}, "run_times": {"this_property": ["Our DFT code, r²SCAN DFPT permittivity and Born charges with their ground state (24 atoms, 36 k-points, further k-points of its own for the field's response): 12 s on 16 vCPUs (AMD EPYC).", "Our DFT code, RPA@r²SCAN dielectric matrix at one q-point with its ground state (24 atoms, 2 k-points, 1,394 empty bands, 150 eV screening cutoff): 39 s on 16 vCPUs (AMD EPYC).", "Our DFT code, DD-RSH-CAM single point (24 atoms, 20 k-points): 60 s on 16 vCPUs (AMD EPYC).", "Our DFT code, DD-RSH-CAM's screened stand-in single point with band energies (24 atoms, 20 k-points, bands at 3 k-points): 3.0 min on 16 vCPUs (AMD EPYC).", "Our DFT code, r²SCAN single point (24 atoms, 36 k-points): 26 s on 4 vCPUs (Intel Xeon).", "Our DFT code, HSE06 single point with band energies (24 atoms, 20 k-points, bands at 3 k-points): 2.5 min on 16 vCPUs (AMD EPYC).", "Our DFT code, r²SCAN single point with band energies (24 atoms, 60 k-points, bands at 4 k-points): 11 s on 16 vCPUs (AMD EPYC).", "Our DFT code, r²SCAN DFPT Γ-point phonons, permittivity and Born charges with their ground state (24 atoms, 36 k-points, further k-points of its own for the field's response): 1.7 min on 16 vCPUs (AMD EPYC).", "pydefect, finite-size charge corrections, 49 runs: 2 to 4 s each on 4 vCPUs, summing to 2.0 min.", "Its runs, timed or not, include those on the perfect crystal, and the semilocal search for the defect's structures."]}}